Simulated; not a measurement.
{"formula": "Cd2ZrF8·6H2O", "space_group": "C2/c", "property": "one free layer's structure and bands, and the energy to peel it off the crystal", "method": {"name": "r²SCAN+rVV10, with HSE06 for the gap that is marked so", "program": "dft", "known_error": "In our tests its exfoliation energies lay within the wide scatter of measurements for three crystals and 35% under the one measurement for a fourth, the gaps of 11 monolayers were on average a fifth narrower than tunnelling spectra give on a substrate (which itself narrows them), and the ionisation energies of three dichalcogenides were within 0.15 eV of the usual values on a substrate, so that with the narrow gaps their affinities came out 0.4 to 0.6 eV too large, while wide-gap BN's ionisation energy was 1.5 eV too small. Those tests were all without HSE06."}, "notes": ["Energies are for each Å² that the layer has in the crystal.", "The layers touch through hydrogen atoms and may be held by hydrogen bonds, which hold none of the crystals in our tests.", "Here k is in the reciprocal vectors of the layer's cell.", "The layer's values leave out spin–orbit coupling.", "The shortest contact between the crystal's layers is H–F.", "The layer was relaxed with about 14 Å of vacuum between its images, keeping its symmetry, and wasn't tested for distortions or unstable vibrations. Its cell is converged to about 0.3% by its stress, with any steps made between relaxations in fixed cells.", "The space group and the ground state are the bulk crystal's, as are the sizes of the errors in the later notes, though their warnings about the method hold for the layer too.", "The remaining notes are on the crystal's structure and ground state.", "The gap in r²SCAN+rVV10 is typically 20 to 30% too narrow, by our tests."], "caution": "Some of these results are doubtful; see the notes after them.", "structure": {"free_layer": {"layer_group_in_its_standard_setting": "c211", "cell": {"a": 6.949, "b": 6.949, "gamma": 111.49}, "columns": ["element", "x", "y", "height_Å"], "atoms": [["Cd", 0.4308, 0.029, -0.583], ["Cd", 0.029, 0.4308, 0.583], ["Zr", 0.8779, 0.8779, 0.0], ["O", 0.4292, 0.8137, -2.389], ["O", 0.5658, 0.3115, -2.019], ["O", 0.1376, 0.4395, -1.548], ["O", 0.4395, 0.1376, 1.548], ["O", 0.3115, 0.5658, 2.019], ["O", 0.8137, 0.4292, 2.389], ["H", 0.4109, 0.8564, -3.279], ["H", 0.6794, 0.2916, -2.476], ["H", 0.5723, 0.8081, -2.319], ["H", 0.2551, 0.5578, -1.865], ["H", 0.1644, 0.3119, -1.674], ["H", 0.6396, 0.4245, -1.391], ["H", 0.4245, 0.6396, 1.391], ["H", 0.3119, 0.1644, 1.674], ["H", 0.5578, 0.2551, 1.865], ["H", 0.8081, 0.5723, 2.319], ["H", 0.2916, 0.6794, 2.476], ["H", 0.8564, 0.4109, 3.279], ["F", 0.7806, 0.8128, -1.954], ["F", 0.1336, 0.0633, -1.224], ["F", 0.7883, 0.1348, -0.358], ["F", 0.7778, 0.5498, -0.149], ["F", 0.5498, 0.7778, 0.149], ["F", 0.1348, 0.7883, 0.358], ["F", 0.0633, 0.1336, 1.224], ["F", 0.8128, 0.7806, 1.954]], "relaxed_in": "r²SCAN+rVV10"}, "bulk_crystal": {"cell": {"a": 11.388, "b": 8.15, "c": 12.602, "beta": 111.48}, "sites": [["Cd", "8f", 0.1767, 0.1189, 0.213], ["Zr", "4e", 0, 0.7644, 0.25], ["O", "8f", 0.0316, 0.3094, 0.1004], ["O", "8f", 0.1886, 0.2278, 0.3759], ["O", "8f", 0.2019, 0.0232, 0.0545], ["H", "8f", 0.0468, 0.3178, 0.0285], ["H", "8f", 0.0556, 0.4157, 0.1398], ["H", "8f", 0.1098, 0.2459, 0.3894], ["H", "8f", 0.1325, 0.0307, 0.98], ["H", "8f", 0.2253, 0.4169, 0.9507], ["H", "8f", 0.2366, 0.33, 0.4015], ["F", "8f", 0.0092, 0.0311, 0.8567], ["F", "8f", 0.0905, 0.3191, 0.9182], ["F", "8f", 0.1096, 0.4318, 0.7275], ["F", "8f", 0.1876, 0.1479, 0.7868]], "relaxed_in": "r²SCAN+rVV10", "starting_structure": "a calculated one from the Materials Project"}}, "values": {"exfoliation_energy_meV_per_Å2": 43.6, "exfoliation_energy_meV_per_atom": 70, "exfoliation_energy_without_relaxing_the_layer_meV_per_Å2": 56.0, "layer_band_gap_eV": 5.78, "layer_gap_is_direct": null, "layer_least_direct_gap_eV": 5.78, "layer_least_direct_gap_at": "Γ", "layer_band_gap_hse06_eV": 6.96, "layer_ionisation_energy_eV": 7.38, "layer_electron_affinity_eV": 1.6, "layer_magnetic_order": "none", "layer_thickness_between_outermost_nuclei_Å": 6.56, "layer_strain_when_freed_percent": {"least": -4.0, "greatest": 0.9}, "layer_spacing_in_the_crystal_Å": 5.86, "shortest_contact_between_layers_Å": 1.64}, "ground_state": {"method": "r²SCAN+rVV10", "program": "dft", "energy_above_hull_meV_per_atom": 0, "magnetic_order": "none"}, "notes_on_the_results": {"notes": ["The layer changes its shape when it's freed, with atoms moving by up to 0.9 Å.", "The layer's gap comes out indirect, with its valence top at k = (0.5, −0.5) and its conduction bottom at Γ, but by under 0.1 eV, too little for the method to settle.", "In HSE06, by the DFT code, at the same positions and without spin–orbit coupling, the layer's gap is 6.96 eV, direct or nearly so. The crystal's gap in HSE06 is 6.70 eV."]}, "run_times": {"this_property": ["r²SCAN+rVV10 single point, 17 runs: from 10 s (29 atoms, 16 k-points, cell with vacuum) to 26 s (58 atoms, 48 k-points) on 16 vCPUs (AMD EPYC), summing to 6.0 min.", "r²SCAN+rVV10 relaxation in a fixed cell, 11 runs: from 16 s (29 atoms, 16 k-points, cell with vacuum, 5 steps) to 82 s (58 atoms, 48 k-points, 14 steps) on 16 vCPUs (AMD EPYC), summing to 6.4 min.", "r²SCAN+rVV10 single point with band energies, 2 runs (29 atoms, 16 k-points, cell with vacuum): 24 s (bands at 39 k-points) and 28 s (bands at 20 k-points) on 16 vCPUs (AMD EPYC).", "HSE06 single point with band energies (29 atoms, 9 k-points, bands at 2 k-points, cell with vacuum): 23 s on 32 vCPUs (AMD EPYC).", "HSE06 single point with band energies (58 atoms, 15 k-points, bands at 1 k-point): 26 s on 16 vCPUs (AMD EPYC).", "Together these used 3.8 vCPU-hours."]}}